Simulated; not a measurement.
{"formula": "La2FePt3Si4", "space_group": "P-4m2", "property": "orbital make-up of the electronic states", "method": {"name": "r²SCAN, with Löwdin's projections of the states", "program": "our DFT code", "known_error": "In our tests on 61 crystals, our DFT code and VASP agreed within 0.05 eV on a centre and 1 point on a share nine times in ten, but another choice of orbitals often changes a share by 10 to 60% of itself, and typically moves a centre by 0.1 eV, or by 0.3 for an early metal's d and 0.7 for a metal's p."}, "notes": ["Our DFT code projects the states on free atoms' orbitals, made orthogonal by Löwdin's method, and our own script averages over energy, so counts and shares are approximate.", "A shell's centre is the mean energy of the middle 80% of its filled states, over all its element's atoms, and its marks are the means around their 10% and 90% points. Its count includes its share of the bonds, so a formally empty shell has one too.", "Energies are from the Fermi level, and states are counted down to −12 eV, or −17 for La 5d and Si 3p. A shell may have gaps between its marks, so its centre is a mean and needn't be a level. Weight in a distant band can pull a mark far out, and the centre too.", "Densities of states are of both spins, and are converged to about 5%, except beside narrow peaks and in dips. Those at the Fermi level are averaged over about 0.1 eV, so beside a steep edge they take in its tail.", "The rest of the states lies in shells that aren't named, such as most elements' outer s, or in no orbital, as between the atoms. Most metals' empty p shells aren't projected on, so their neighbours' counts and shares take in part of that weight.", "The d shell of La is wide enough to take in part of the neighbours' states, so its weight in the filled states and at the Fermi level can be too high.", "The f shell of La is empty in the free atom, so its count is mixed in from other states, and its weight in the filled states and at the Fermi level depends much on the projection.", "These states are calculated without spin–orbit coupling, which would split Pt 5d.", "The remaining notes are on the crystal's structure and ground state.", "r²SCAN puts the magnetic metals Cr, Fe and Co too low in energy beside many of their compounds, so one that has been made can seem unstable, most of all where that element is among its competing phases.", "r²SCAN can give a metal moments that are too large, or that the real one lacks, and can choose the wrong order."], "values": {"filled_shells": {"La 5d": {"electrons_per_atom": 2.3, "centre_eV": -2.94, "lower_mark_eV": -8.2, "upper_mark_eV": -0.4}, "La 4f": {"electrons_per_atom": 0.2, "centre_eV": -2.11, "lower_mark_eV": -5.8, "upper_mark_eV": -0.3}, "Fe 3d": {"electrons_per_atom": 6.7, "centre_eV": -2.52, "lower_mark_eV": -4.2, "upper_mark_eV": -0.5}, "Pt 5d": {"electrons_per_atom": 8.9, "centre_eV": -4.33, "lower_mark_eV": -6.3, "upper_mark_eV": -2.2}, "Si 3p": {"electrons_per_atom": 2.9, "centre_eV": -3.69, "lower_mark_eV": -7.3, "upper_mark_eV": -0.8}}, "states_at_the_fermi_level_per_eV_per_atom": 0.4, "mean_states_per_eV_per_atom_in_ranges_from_the_fermi_level": {"−1.5 to 0 eV": 0.62, "−0.3 to 0 eV": 0.52, "0 to 0.3 eV": 0.48, "0 to 1.5 eV": 0.38}, "shares_at_the_fermi_level_percent": {"Si 3p": 27, "La 5d": 25, "Fe 3d": 21, "Pt 5d": 13, "La 4f": 3, "the rest": 10}, "states_at_the_fermi_level_per_eV_per_atom_of_its_element": {"La 5d": 0.51, "La 4f": 0.067, "Fe 3d": 0.85, "Pt 5d": 0.18, "Si 3p": 0.27}}, "structure": {"cell": {"a": 4.256, "c": 9.971}, "sites": [["La", "2g", 0, 0.5, 0.2523], ["Fe", "1a", 0, 0, 0], ["Pt", "1b", 0.5, 0.5, 0], ["Pt", "2g", 0, 0.5, 0.6208], ["Si", "1c", 0.5, 0.5, 0.5], ["Si", "1d", 0, 0, 0.5], ["Si", "2g", 0, 0.5, 0.8734]], "relaxed_in": "r²SCAN", "starting_structure": "a calculated one from the Alexandria database"}, "ground_state": {"method": "r²SCAN", "program": "our DFT code", "energy_above_hull_meV_per_atom": 7, "magnetic_order": "antiferromagnetic"}, "notes_on_the_results": {"notes": ["Within 1.5 eV of the Fermi level the density of states, per eV and atom and averaged over about 0.1 eV, is highest (0.86) at −1.00 eV. It stays above half of that from −2.38 to −0.08 eV, which reaches beyond those 1.5 eV. Within 1.5 eV of the Fermi level it is lowest (0.26) at +0.75 eV."]}, "run_times": {"this_property": ["Our DFT code, r²SCAN single point with density of states (20 atoms, 144 k-points, 847-point k-mesh for the density of states, spin-polarised): 2.8 min on 16 vCPUs (AMD EPYC)."]}}